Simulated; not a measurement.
{"formula": "FeWTe2", "space_group": "P3m1", "property": "plasma frequency and Fermi velocity", "method": {"name": "r²SCAN+rVV10", "program": "The DFT code and BoltzTraP2 26.3.1", "known_error": "In our tests on 28 metals, its plasma frequencies missed the measured ones by 13% in the median and were mostly too high, most of all in the magnets Fe and FeSn, at 1.7 and 2.6 times the measured."}, "notes": ["These are the figures of the magnetic order that is given, and can change much with that order.", "The remaining notes are on the crystal's structure and ground state.", "r²SCAN+rVV10 can give a metal moments that are too large, or that the real one lacks, and can choose the wrong order."], "caution": "Some of these results are doubtful; see the notes after them.", "values": {"plasma_frequency_eV": null, "rms_fermi_velocity_1e5_m_per_s": null, "resistivity_times_mean_free_path_1e-16_ohm_m2": null}, "structure": {"cell": {"a": 3.907, "c": 6.921}, "sites": [["Fe", "1a", 0, 0, 0], ["W", "1b", "1/3", "2/3", 0.1142], ["Te", "1a", 0, 0, 0.3594], ["Te", "1c", "2/3", "1/3", 0.824]], "relaxed_in": "r²SCAN+rVV10", "starting_structure": "a calculated one from the Alexandria database"}, "ground_state": {"method": "r²SCAN+rVV10", "program": "dft", "energy_above_hull_meV_per_atom": 170, "magnetic_order": "antiferromagnetic", "kind_of_order_is_decided_in_this_method": false}, "notes_on_the_results": {"notes": ["BoltzTraP2 interpolated the bands from 6154 irreducible k-points. The sums over the Fermi surface are at 300 K, without spin–orbit coupling, averaged over magnetic domains. The plasma frequency is Drude's, unscreened. All electrons are taken to have one mean free path λ, which isn't calculated. Correlations that make electrons heavier are left out. The figures below failed a check, so they are only a guide, and aren't given as values.", "The plasma frequency is 0.15 eV in the ab plane and 0.17 along c, with a root mean square of 0.16. The root-mean-square velocity is 1.90 × 10⁵ m/s. On their own k-mesh, these sums have 0.006 states per eV and atom at the Fermi level.", "The resistivity times λ is 4500 × 10⁻¹⁶ Ω m² in the ab plane and 3700 along c, with a harmonic mean of 4200. A product of over 999 isn't given as a value, since it is only rough, and the k-mesh's noise can make it far too low.", "With under 0.02 states per eV and atom at the Fermi level the sums are unsure, since the k-meshes may miss or misjudge such small pockets of carriers. The valence and conduction bands overlap by next to nothing, if at all, so the number of carriers depends strongly on the temperature.", "A plasma frequency under 0.2 eV may be mostly the k-mesh's noise.", "The remaining notes are on the crystal's structure and ground state.", "The magnetic order is undecided, since the lowest states are too close to rank with confidence.", "The ground state's bands, in r²SCAN+rVV10, touch or overlap only slightly, and that functional can close a real gap."]}, "run_times": {"this_property": ["r²SCAN+rVV10 single point with band energies, 17 runs (8 atoms, 216 k-points, spin-polarised): from 22 s (bands at 117 k-points) to 2.1 min (bands at 819 k-points) on 16 vCPUs, summing to 22 min.", "BoltzTraP2, band interpolation and Boltzmann transport, 4 runs (8 atoms, 10 bands): from 4 s (117 irreducible k-points) to 31 s (2,288 irreducible k-points) on 4 vCPUs (AMD EPYC), summing to 45 s.", "BoltzTraP2, band interpolation and Boltzmann transport (8 atoms, 10 bands, 6,154 irreducible k-points): 1.9 min on 32 vCPUs (AMD EPYC).", "Together these used 6.8 vCPU-hours."]}}